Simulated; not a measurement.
{"formula": "Li2TlBr3", "space_group": "P-4m2", "property": "electric field gradients and quadrupole couplings", "method": {"name": "r²SCAN+rVV10", "program": "dft", "known_error": "In our tests on 74 crystals, 83 quadrupole couplings of various elements lay typically 10% from the measured ones, and within 25% four times in five, though small ones can be far off."}, "notes": ["The gradients are for atoms at rest. Vzz is the tensor's principal value of largest size. A coupling is the size of eQVzz/h, for the isotope's tabulated quadrupole moment Q (Stone, IAEA, INDC(NDS)-0833, 2021). A site's number counts its element's sites in the structure's order.", "Spin–orbit coupling is left out, which can move the gradients at and beside Tl. In our tests it moved some heavy elements' by next to nothing, and Bi's in Bi₂Se₃ by over half.", "We haven't compared a gradient at Tl with measurement, so the known error doesn't cover it.", "The remaining notes are on the crystal's structure and ground state.", "Without spin–orbit coupling, the gap in r²SCAN+rVV10 of a halide of Tl or Pb is typically about 10% too narrow.", "With spin–orbit coupling a gap in r²SCAN+rVV10 is usually too narrow, so it needn't be nearer the real one than the gap without."], "caution": "Some of these results are doubtful; see the notes after them.", "structure": {"cell": {"a": 4.006, "c": 9.94}, "sites": [["Li", "2g", 0, 0.5, 0.3503], ["Tl", "1a", 0, 0, 0], ["Br", "1d", 0, 0, 0.5], ["Br", "2f", 0.5, 0.5, 0.1949]], "relaxed_in": "r²SCAN+rVV10", "starting_structure": "a calculated one, made by putting other elements into a structure from the Materials Project or the Crystallography Open Database and relaxing it with the learned potential PET-OMat"}, "values": {"sites": {"Li": {"Vzz_1e21_V_per_m2": 0.008, "asymmetry": 0.73, "isotope": "7Li", "quadrupole_coupling_size_MHz": 0.0079, "highest_NQR_line_MHz": 0.0043}, "Tl": {"Vzz_1e21_V_per_m2": 0.118, "asymmetry": 0.0}, "Br1": {"Vzz_1e21_V_per_m2": 1.47, "asymmetry": 0.0, "Vzz_axis": "along c", "isotope": "79Br", "quadrupole_coupling_size_MHz": 11.0, "highest_NQR_line_MHz": 5.49}, "Br2": {"Vzz_1e21_V_per_m2": 5.6, "asymmetry": 0.97, "Vzz_axis": "at right angles to c", "isotope": "79Br", "quadrupole_coupling_size_MHz": 41.8, "highest_NQR_line_MHz": 23.9}}}, "ground_state": {"method": "r²SCAN+rVV10", "program": "dft", "energy_above_hull_meV_per_atom": 24, "magnetic_order": "none"}, "notes_on_the_results": {"notes": ["By Löwdin's projections, Br1's p orbital along the axis of Vzz holds 1.91 electrons, and the two across it 1.92 each on average; Br2's p orbital along the axis of Vzz holds 1.84 electrons, and the two across it 1.86 each on average. These counts move charge from anions to cations, so they compare only between sites with like neighbours, and to about 0.03 electron. In our tests an imbalance of under 0.2 electron followed the gradient poorly.", "Where the asymmetry is near 1, Vzz's sign and axis say little."]}, "run_times": {"this_property": ["r²SCAN+rVV10 single point with electric field gradients (6 atoms, 256 k-points): 12 s on 4 vCPUs (Intel Xeon).", "r²SCAN+rVV10 single point (6 atoms, 256 k-points): 14 s on 4 vCPUs (Intel Xeon).", "Together these used 1.7 vCPU-minutes."]}}